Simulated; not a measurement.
{"material": "ZrO2 with Al on 6.25% of the cation sites, Ge on 3.12% of the cation sites and compensating vacancies on 1.56% of the O sites, stress-free", "series": ["Fluorite oxides with 2 Al on cation sites, 1 Ge on cation sites and 1 anion vacancy, in a cell of 32 formula units, stress-free: the host changes", "ZrO2 with 2 Al on cation sites, 1 X on cation sites and 1 anion vacancy, in a cell of 32 formula units, stress-free: the element X changes", "ZrO2 with 2 X on cation sites, 1 Ge on cation sites and 1 anion vacancy, in a cell of 32 formula units, stress-free: the element X changes", "ZrO2 with 2n Al on cation sites, n Ge on cation sites and n anion vacancies, in a cell of 32 formula units, stress-free: the number n changes"], "method": "Plane-wave PAW DFT in our DFT code, with static nuclei, in a neutral periodic cell of 32 formula units, Zr29Al2GeO63. Structures were searched with the learned potential PET-MAD, which also proposed the steps, and relaxed on r²SCAN+rVV10's forces at the k-point (¼, ¼, ¼). Values in r²SCAN, PBEsol and LDA are each relaxed again in that functional, on its own lattice, and HSE06's are single points on the r²SCAN+rVV10 structures. Energies, gaps and charges are taken on four k-points that include Γ, after a search for lower electronic states, which also tries spin in the main method, and in the others if the gap is narrow. A gap is between the last filled and the first empty level there, a defect's included. The smooth cutoff is centred at 570 eV, or 510 eV in HSE06. The cell's edges are free and its angles held. The polar phase's long axis is a, its polar and spacer layers alternate along b, and its polar axis is c. Space groups are those of the pure oxides. The starting state was tested for a plateau by relaxing its atoms further, towards 0.001 eV/Å, and then its cell if they moved, and any fall of over 0.5 meV per formula unit was kept. The reversed states and any minimum on a route weren't tested so. The cations are in one fixed quasi-random arrangement. Coordinations are Hoppe's effective ones, with their weighted bond lengths. The dopants' and vacancies' sites aren't searched again in the reversed state, so it can differ in energy. Uniform reversal is a climbing elastic band on which the rows of anions along c are held in step, as is the ions' net shift along a and b. The atoms are otherwise free. A barrier is its top over the starting state. That top wasn't tested for a second unstable direction, so a lower way may lie beside it. The polarisation is half the charge that a reversal moves along c, by Berry phases. Those phases, and the images' and the reversed state's energies, are at (¼, ¼, ¼). The steepest slope is the field along c at which the band's own path would run downhill throughout. Nothing is relaxed in a field, so it only estimates the intrinsic coercive field. Real films switch by nuclei and moving walls, at lower fields. The free path holds no atoms, and its barrier depends on the cell's size. It was searched with PET-MAD, on which its way between the saddles rests. The other methods have only the saddle that is highest in the main one.", "known_errors": ["The checks against measurements give mean differences, for r²SCAN+rVV10 unless another method is named. Our marks were set beforehand. A value's is in brackets, and changes between compositions or stresses have to be within 50% of their size, with 80% going the right way.", "The polarisation by the tetragonal route, against spontaneous ones inferred from Y-doped HfO2 films: 12% off on 3 values (mark 20%). This met our marks.", "That polarisation, against √3 times the remanent one of (111) HfO2 films with Ce, Y or Zr: 2.1 times as large on 5 values (mark 20%); the changes are 46% off; 2 of 2 go the right way. This missed our marks. A remanent value counts only the part of a film that is polar and switches.", "The steepest slope of a uniform reversal's energy against its polarisation, on the route where it's least, against the coercive fields along c of (111) HfO2 films with Ce, Y or Zr: 7.7 times as large on 5 values (mark 50%). This missed our marks. Films switch by nuclei and moving walls.", "Barriers have no measured values. Other dopants weren't checked, nor the effects of vacancies or strain.", "VASP's r²SCAN+rVV10 differs by 4% on 22 barriers (of 74 meV per formula unit on average).", "In undoped crystals, on 24 barriers (of 106 meV per formula unit on average), the differences from the RPA are 5% for r²SCAN+rVV10, 7% for r²SCAN, 5% for PBEsol, 9% for LDA and 12% for HSE06.", "The free path is searched twice, the second time harder, and the lower sound one is kept. ", "Our DFT code warns that the Berry phases' mesh is coarse, but 2×2×4 k-points changed 15 polarisations by 0.3% at most.", "Another quasi-random arrangement of the dopants changed 48 uniform barriers by 11% on average, and 37 meV per formula unit at most."], "doubts": ["Some of these results are doubtful; see the notes after them."], "starting_state": {"r²SCAN+rVV10": {"a_b_c_A": [5.263, 5.024, 5.065], "volume_per_cation_site_A3": 33.48, "by_element": {"Al": {"coordination": 4.9, "bond_A": 1.892, "bader_charge_e": 2.59}, "Zr": {"coordination": 6.4, "bond_A": 2.133, "bader_charge_e": 2.69}, "Ge": {"coordination": 5.7, "bond_A": 1.896, "bader_charge_e": 2.56}, "O": {"coordination": 3.1, "bond_A": 2.103, "bader_charge_e": -1.36}}, "mean_anion_shifts_from_fluorite_A": {"tetragonal_along_a": 0.364, "polar_along_c": 0.194, "antipolar_along_c": 0.221}}, "gap_eV": {"r²SCAN+rVV10": 4.07, "HSE06": 5.19}}, "uniform_reversal": {"by the tetragonal structure": {"motion": "The threefold oxygens go back through their fluorite sites, and the same layers end polar.", "no_band_to_a_reversed_state": "In r²SCAN+rVV10 the reversed state relaxed to a structure nearer to the tetragonal phase. It ended 0.21 Å rms from the pure tetragonal phase, with 0 atoms over 0.7 Å from its sites, and 7% of the way to the polar phase.", "r²SCAN+rVV10": {"tetragonal_minimum": "yes", "anions'_mean_travel_against_the_cations_A": 0.177, "effective_charge_of_an_anion_over_that_travel_e": -1.95, "images": {"charge_switched_uC_per_cm2": [0.0, 5.3, 11.6, 15.5, 20.7, 26.5, 32.5], "largest_force_left_eV_per_A": 0.03}}, "top": {"r²SCAN+rVV10": {"a_b_c_A": [5.245, 5.039, 5.066], "volume_per_cation_site_A3": 33.47, "by_element": {"Al": {"coordination": 4.4, "bond_A": 1.865, "bader_charge_e": 2.59}, "Zr": {"coordination": 6.3, "bond_A": 2.131, "bader_charge_e": 2.69}, "Ge": {"coordination": 4.9, "bond_A": 1.857, "bader_charge_e": 2.54}, "O": {"coordination": 3.0, "bond_A": 2.096, "bader_charge_e": -1.36}}, "mean_anion_shifts_from_fluorite_A": {"tetragonal_along_a": 0.339, "polar_along_c": 0.128, "antipolar_along_c": 0.144}}, "gap_eV": {"r²SCAN+rVV10": 4.11, "HSE06": 5.23}}}, "with the layers changing roles": {"motion": "The spacer layers turn polar as the polar ones turn into spacers. Halfway is the Pbcn structure, or the tetragonal one where the antipolar shift vanishes.", "no_band_to_a_reversed_state": "In r²SCAN+rVV10 the reversed state relaxed to a structure nearer to the tetragonal phase. It ended 0.21 Å rms from the pure tetragonal phase, with 0 atoms over 0.7 Å from its sites, and 7% of the way to the polar phase."}, "across the cation planes": {"motion": "The threefold oxygens go on through a plane of cations, by the Pbcm structure. That moves charge the opposite way to the other two routes.", "polarisation_uC_per_cm2": {"r²SCAN+rVV10": 81.8, "PBEsol": 78.8, "LDA": 79.2}, "steepest_slope_as_a_field_there_and_back_MV_per_cm": {"r²SCAN+rVV10": [15.7, 13.4], "r²SCAN": [15.8, 14.2], "PBEsol": [17.0, 13.8], "LDA": [17.6, 14.7]}, "r²SCAN+rVV10": {"anions'_mean_travel_against_the_cations_A": 0.865, "effective_charge_of_an_anion_over_that_travel_e": -2.01, "images": {"charge_switched_uC_per_cm2": [0.0, 8.7, 17.0, 27.6, 42.2, 61.0, 81.7, 96.5, 110.1, 122.4, 135.1, 147.2, 156.2, 163.6], "largest_force_left_eV_per_A": 0.06}}, "top": {"r²SCAN+rVV10": {"a_b_c_A": [5.248, 4.956, 5.018], "volume_per_cation_site_A3": 32.62, "by_element": {"Al": {"coordination": 4.9, "bond_A": 1.91, "bader_charge_e": 2.59}, "Zr": {"coordination": 6.2, "bond_A": 2.13, "bader_charge_e": 2.67}, "Ge": {"coordination": 4.9, "bond_A": 1.896, "bader_charge_e": 2.48}, "O": {"coordination": 3.0, "bond_A": 2.091, "bader_charge_e": -1.35}}, "mean_anion_shifts_from_fluorite_A": {"tetragonal_along_a": 0.356, "polar_along_c": 0.618, "antipolar_along_c": 0.625}}, "gap_eV": {"r²SCAN+rVV10": 3.68, "HSE06": 4.83}}}}, "r²SCAN+rVV10_structure_at_the_top_across_the_cation_planes": {"cell_A": [[10.496, 0.0, 0.0], [0.0, 9.911, 0.0], [0.0, 0.0, 10.036]], "fractional_positions": {"Al": "0.9919 0.0340 0.9740; 0.5228 0.5176 0.4834", "Zr": "0.0159 0.0027 0.4683; 0.9881 0.2403 0.2179; 0.9860 0.2305 0.7242; 0.0204 0.5072 0.9695; 0.0129 0.5153 0.4755; 0.9871 0.7414 0.2241; 0.9866 0.7427 0.7216; 0.2340 0.0134 0.2414; 0.2343 0.0090 0.7016; 0.2576 0.2273 0.9636; 0.2747 0.2549 0.4759; 0.2307 0.5016 0.7189; 0.2674 0.7215 0.9731; 0.2681 0.7274 0.4679; 0.5123 0.0134 0.9791; 0.5189 0.0082 0.4672; 0.4834 0.2448 0.2206; 0.4853 0.2384 0.7261; 0.5192 0.4966 0.9717; 0.4797 0.7379 0.2226; 0.4856 0.7337 0.7288; 0.7358 0.0118 0.2215; 0.7330 0.0121 0.7208; 0.7670 0.2393 0.9710; 0.7622 0.2454 0.4739; 0.7328 0.5168 0.2067; 0.7325 0.5084 0.7247; 0.7752 0.7501 0.9691; 0.7588 0.7283 0.4655", "Ge": "0.2426 0.5100 0.2311", "O": "0.1205 0.1210 0.0910; 0.1269 0.1653 0.3485; 0.1250 0.1606 0.5941; 0.1186 0.1148 0.8502; 0.0812 0.4278 0.2040; 0.1909 0.4339 0.5077; 0.0470 0.4254 0.7319; 0.1973 0.4181 0.9455; 0.1197 0.6581 0.0893; 0.1342 0.6355 0.3370; 0.1239 0.6590 0.5937; 0.1272 0.6517 0.8415; 0.0556 0.9271 0.2569; 0.2069 0.9289 0.4680; 0.0543 0.9257 0.6757; 0.3682 0.1053 0.1018; 0.3787 0.1122 0.3497; 0.3797 0.1042 0.5926; 0.3700 0.0913 0.8461; 0.3069 0.3433 0.2407; 0.4470 0.3541 0.4751; 0.3024 0.3149 0.7181; 0.4393 0.3137 0.9638; 0.3576 0.5856 0.1027; 0.3697 0.5936 0.3441; 0.3806 0.6048 0.5975; 0.3758 0.5960 0.8534; 0.2979 0.8281 0.2036; 0.4421 0.8246 0.4512; 0.3019 0.8292 0.7535; 0.4349 0.8293 0.9866; 0.6246 0.1554 0.0971; 0.6253 0.1590 0.3459; 0.6237 0.1533 0.5965; 0.6242 0.1473 0.8477; 0.5574 0.4254 0.1801; 0.6844 0.4297 0.4995; 0.5528 0.4271 0.7517; 0.7065 0.4328 0.9677; 0.6212 0.6620 0.0933; 0.6152 0.6321 0.3479; 0.6185 0.6501 0.5961; 0.6283 0.6574 0.8495; 0.5526 0.9296 0.2302; 0.6990 0.9230 0.4712; 0.5535 0.9232 0.7114; 0.6913 0.9313 0.9816; 0.8761 0.1008 0.0965; 0.8746 0.1064 0.3458; 0.8728 0.1047 0.5961; 0.8754 0.0988 0.8507; 0.8109 0.3340 0.2169; 0.9408 0.3344 0.4654; 0.8065 0.3228 0.7329; 0.9527 0.3175 0.9811; 0.8775 0.6090 0.0921; 0.8735 0.5966 0.3414; 0.8728 0.6072 0.5982; 0.8795 0.6050 0.8481; 0.8047 0.8250 0.2127; 0.9397 0.8167 0.4582; 0.8074 0.8302 0.7433; 0.9675 0.8569 0.9696"}}, "notes_on_the_results": {"doubts": ["The cell that is listed as the polar phase is strongly distorted, and lies 28% of the way to the tetragonal phase. The other energies count from it."]}, "run_times": ["tighter r²SCAN+rVV10 relaxations of the phases in our DFT code, 12 runs (95 atoms): 54 to 339 s each on 8 vCPUs (AMD EPYC, Intel Xeon).", "one route's r²SCAN+rVV10 relaxations and elastic bands in our DFT code, with starts and steps from PET-MAD, 3 runs (95 atoms): 685 to 2,044 s each on 8 vCPUs (AMD EPYC, Intel Xeon).", "a search for paths with PET-MAD, and its r²SCAN+rVV10 saddles in our DFT code, 2 runs (95 atoms): 724 to 1,544 s each on 16 vCPUs (AMD EPYC, Intel Xeon).", "r²SCAN+rVV10 single points in our DFT code, with a search for lower electronic states and Bader charges (95 atoms): 1,810 s on 8 vCPUs (Intel Xeon).", "the phases, bands and saddle relaxed again in r²SCAN, in our DFT code, with steps from PET-MAD (95 atoms): 711 s on 8 vCPUs (AMD EPYC).", "tighter r²SCAN relaxations of the phases in our DFT code (95 atoms): 418 s on 8 vCPUs (Intel Xeon).", "r²SCAN single points in our DFT code, with a search for lower electronic states (95 atoms): 650 s on 8 vCPUs (Intel Xeon).", "the phases, bands and saddle relaxed again in PBEsol, in our DFT code, with steps from PET-MAD (95 atoms): 900 s on 8 vCPUs (Intel Xeon).", "tighter PBEsol relaxations of the phases in our DFT code (95 atoms): 359 s on 8 vCPUs (Intel Xeon).", "PBEsol single points in our DFT code, with a search for lower electronic states (95 atoms): 191 s on 8 vCPUs (Intel Xeon).", "the phases, bands and saddle relaxed again in LDA, in our DFT code, with steps from PET-MAD (95 atoms): 834 s on 8 vCPUs (Intel Xeon).", "tighter LDA relaxations of the phases in our DFT code (95 atoms): 150 s on 8 vCPUs (Intel Xeon).", "LDA single points in our DFT code, with a search for lower electronic states (95 atoms): 99 s on 8 vCPUs (AMD EPYC).", "HSE06 single points in our DFT code, with a search for lower electronic states (95 atoms): 2,138 s on 16 vCPUs (Intel Xeon).", "r²SCAN+rVV10 single points in our DFT code, with a search for lower electronic states and Berry phases (95 atoms): 1,626 s on 8 vCPUs (Intel Xeon).", "r²SCAN single points in our DFT code, with a search for lower electronic states and Berry phases (95 atoms): 1,869 s on 8 vCPUs (Intel Xeon).", "PBEsol single points in our DFT code, with a search for lower electronic states and Berry phases (95 atoms): 217 s on 8 vCPUs (Intel Xeon).", "LDA single points in our DFT code, with a search for lower electronic states and Berry phases (95 atoms): 181 s on 8 vCPUs (Intel Xeon).", "r²SCAN+rVV10 single points in our DFT code, with a search for lower electronic states, 2 runs (95 atoms): 137 to 163 s each on 8 vCPUs (AMD EPYC)."]}